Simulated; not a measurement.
{"formula": "Cs(NH3)OH", "space_group": "P2_1/c", "property": "relaxed structure and formation energy", "method": {"name": "r²SCAN+rVV10", "program": "dft", "known_error": "On layered crystals in our tests, it missed measured formation enthalpies by 0.08 eV per atom and volumes by 1.9% on average. Its competing phases and elements may have used one too. Put on one zero, their energies agreed within 0.13 meV per atom in nine of ten, but about one magnetic run in fifty ended in another state."}, "notes": ["The hull is built from a list of measured and predicted phases of these elements, in the same method. Most of those were relaxed by a learned potential and then loosely by DFT, which in a few left the potential's cell as it was.", "The formation energy leaves out zero-point energy, which matters with so much hydrogen, and in our tests those of compounds rich in N–H bonds lay 0.06 to 0.19 eV per atom below their measured enthalpies.", "A label such as Cs1 counts that element's sites, in the structure's order.", "The formation energy is relative to bcc Cs, O₂ molecules, N₂ molecules and H₂ molecules.", "Our list of phases has no other structure of this formula, so none was compared.", "The gap in r²SCAN+rVV10 is typically 20 to 30% too narrow, by our tests."], "values": {"formation_energy_eV_per_atom": -0.859, "energy_above_hull_meV_per_atom": 0, "cohesive_energy_eV_per_atom": 3.4, "band_gap_eV": 4.82, "gap_is_direct": false, "least_direct_gap_eV": 4.84, "density_g_per_cm3": 3.52, "volume_Å3_per_atom": 11.24, "magnetic_order": "none", "dimensions_of_bonding": 3, "is_polar": false, "nearest_neighbours_Å": {"O–H": 0.97, "N–H": 1.03, "Cs–O": 2.96}, "neighbours": {"Cs1": "5 O at 3.02 to 3.44 Å and 6 N at 3.38 to 3.67 Å", "Cs2": "5 O at 2.96 to 3.36 Å and 5 N at 3.42 to 3.60 Å [1 more N at 4.01 Å]", "O1": "1 H at 0.97 Å and 4 Cs at 2.96 to 3.44 Å", "O2": "1 H at 0.97 Å and 6 Cs at 3.02 to 3.40 Å", "N1": "3 H at 1.03 Å and 6 Cs at 3.38 to 3.67 Å", "N2": "3 H at 1.03 Å and 5 Cs at 3.42 to 3.57 Å", "H1, H5 and H7": "1 N at 1.03 Å, facing 1 O at 2.04 to 2.10 Å (N–H···O 169 to 178°)", "H2 and H6": "1 O at 0.97 Å, facing 1 N at 2.11 to 2.12 Å (O–H···N 175 to 176°)", "H3, H4 and H8": "1 N at 1.03 Å, facing 1 O at 1.91 to 1.92 Å (N–H···O 169 to 174°)"}, "lowest_mixture_of_other_formulas": [{"formula": "NH3", "space_group": "P2_13", "share_of_atoms": 0.571, "formation_energy_eV_per_atom": -0.365, "structure_is_from": "the Materials Project"}, {"formula": "CsOH", "space_group": "Cmc2_1", "share_of_atoms": 0.429, "formation_energy_eV_per_atom": -1.466, "structure_is_from": "the Materials Project"}], "energy_above_that_mixture_meV_per_atom": -22}, "structure": {"cell": {"a": 4.357, "b": 18.19, "c": 7.945, "beta": 90.07}, "sites": [["Cs", "4e", 0.241, 0.2162, 0.4367], ["Cs", "4e", 0.247, 0.0639, 0.8338], ["O", "4e", 0.2819, 0.0492, 0.2339], ["O", "4e", 0.2728, 0.6962, 0.7447], ["N", "4e", 0.2193, 0.6553, 0.3897], ["N", "4e", 0.245, 0.5707, 0.0065], ["H", "4e", 0.0532, 0.5624, 0.0789], ["H", "4e", 0.1316, 0.0852, 0.197], ["H", "4e", 0.2508, 0.7064, 0.3354], ["H", "4e", 0.2521, 0.6634, 0.5172], ["H", "4e", 0.256, 0.5269, 0.9254], ["H", "4e", 0.2587, 0.6585, 0.8308], ["H", "4e", 0.3876, 0.6205, 0.3462], ["H", "4e", 0.426, 0.5658, 0.0897]], "relaxed_in": "r²SCAN+rVV10", "before_relaxation": {"source": "a calculated one from the Materials Project", "space_group": "P2_1/c", "cell": {"a": 4.494, "b": 18.925, "c": 8.452, "beta": 92.71}, "sites": [["Cs", "4e", 0.2413, 0.219, 0.4241], ["Cs", "4e", 0.2457, 0.0604, 0.8416], ["O", "4e", 0.2973, 0.0392, 0.2231], ["O", "4e", 0.3016, 0.7018, 0.7289], ["N", "4e", 0.2008, 0.6571, 0.394], ["N", "4e", 0.2297, 0.5751, 0.0156], ["H", "4e", 0.042, 0.5617, 0.0747], ["H", "4e", 0.1565, 0.0769, 0.1937], ["H", "4e", 0.243, 0.7052, 0.3402], ["H", "4e", 0.2453, 0.6653, 0.5144], ["H", "4e", 0.2526, 0.5362, 0.9318], ["H", "4e", 0.2622, 0.6665, 0.8101], ["H", "4e", 0.3583, 0.6222, 0.3546], ["H", "4e", 0.4036, 0.5672, 0.0995]]}}, "notes_on_the_results": {"notes": ["DFT reaches this structure both by itself and after a learned potential has taken the relaxation's first steps. No distortion of lower symmetry was looked for, except any that an order of spins or orbitals brings, so the crystal may be unstable against one.", "The relaxed crystal is itself among the listed phases, one from the Materials Project, and the Materials Project or the COD lists a sample in its space group.", "No moments survive from a start with parallel spins.", "The band gap is indirect, from the zone-boundary point k = (0.5, 0, 0) to Γ. The least direct gap lies at Γ. Here k is in the reciprocal axes of the conventional cell."]}, "run_times": {"relaxation_and_ground_state": ["The learned potential PET-MAD, first guess at the structure, which DFT may not use (56 atoms): 19 s on 4 vCPUs (AMD EPYC).", "r²SCAN+rVV10 single point, 3 runs (56 atoms): from 15 s (18 k-points, spin-polarised) to 16 s (72 k-points) on 16 vCPUs (AMD EPYC), summing to 47 s.", "r²SCAN+rVV10 relaxation, 3 runs (56 atoms): from 13 s (12 k-points, 2 steps) to 24 s (18 k-points, 7 steps) on 16 vCPUs (AMD EPYC), summing to 52 s.", "r²SCAN+rVV10 single point with band energies, 3 runs (56 atoms, 18 k-points): from 8 s (bands at 10 k-points) to 21 s (bands at 51 k-points) on 16 vCPUs (AMD EPYC), summing to 43 s.", "Together these used 39 vCPU-minutes."]}}